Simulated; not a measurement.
{"formula": "CaLaAgF6", "space_group": "P3", "property": "large polarons", "method": {"name": "r²SCAN, by Fröhlich's model and Feynman's solution of it, from the band masses, the Born charges and the vibrations at Γ", "program": "dft", "known_error": "In our tests on six simple semiconductors and halides, the electrons' coupling lay within 20% of the value that follows from measurements in five (listed by Devreese, arXiv:cond-mat/0004497) and was half of it in CuCl (whose measured phonon we took from memory), and holes, edges of d or f bands and compounds of Pb, Bi or Po weren't tested."}, "notes": ["Masses are in electron masses, at the polar phonons' energy from each band edge, and α is the Fröhlich coupling. The model leaves out short-range forces, which can trap a carrier whatever its α.", "The remaining notes are on the crystal's structure and ground state.", "r²SCAN puts Cu's and Ag's filled d levels too high, so such a compound's gap is typically 1 to 2 eV too narrow, and can close."], "caution": "Some of these results are doubtful; see the notes after them.", "structure": {"cell": {"a": 6.218, "c": 3.694}, "sites": [["Ag", "1a", 0, 0, 0], ["Ca", "1b", "1/3", "2/3", 0.398], ["La", "1c", "2/3", "1/3", 0.8902], ["F", "3d", 0.0885, 0.6808, 0.8964], ["F", "3d", 0.3902, 0.0828, 0.3924]], "relaxed_in": "r²SCAN", "starting_structure": "a calculated one, made by putting other elements into a structure from the Materials Project or the Crystallography Open Database and relaxing it with the learned potential PET-OMat"}, "values": {"electron_frohlich_coupling": null, "electron_polaron_binding_meV": null, "electron_polaron_mass_m_e": null, "hole_frohlich_coupling": null, "hole_polaron_binding_meV": null, "hole_polaron_mass_m_e": null, "mean_longitudinal_polar_phonon_meV": null}, "ground_state": {"method": "r²SCAN", "program": "dft", "energy_above_hull_meV_per_atom": 15, "magnetic_order": "none"}, "notes_on_the_results": {"notes": ["A polar vibration is so soft that the coupling depends on small errors in the forces. The lowest polar one lies at 17 cm⁻¹, and its kinetic energy is 73% Ag and 15% La. Adding (2.5 meV)² to the square of each vibration's energy changes the coupling by more than our limit of 8%.", "ε∞ is 2.69 and ε₀ is too large to be sure of, and 1/ε∞ − 1/ε₀, as a mean over directions, is 0.293. The longitudinal polar modes that screen most lie between 3 and 53 meV. One mean stands for them only roughly. Of all this, only ε∞ counts as a value.", "Electrons, at Γ: the conductivity mass is 0.73, and α uses ⟨√m⟩² = 0.73. Summed over the polar modes, α is 5.47, and with a mean phonon of 35 meV the length √(ħ/2mω) is 12.2 Å. The polaron is bound by 209 meV, and its mass is 3.7. None of these numbers for the electrons counts as a value, since they rest on that soft vibration.", "Holes, at A: the conductivity mass is 9.3, and α uses ⟨√m⟩² = 9.3, over 2 bands. Summed over the polar modes, α is 19.41, and with a mean phonon of 35 meV the length √(ħ/2mω) is 3.4 Å. The polaron is bound by 1510 meV, and its mass is 31000. The bands' mixing, which is left out, would make the polaron heavier. By direction and band, the masses run from about 4.5 to 22 or more, so one mass stands for them only roughly. The polaron's binding and mass are unsure, since so strongly coupled a carrier may well trap itself and hop, which a large polaron's model doesn't describe. At 0.90 Å⁻¹ from this edge the band is still within 0.05 eV of it, where even the heaviest fitted mass would put it 0.14 eV away. So the band is flatter along that way than the model takes it to be, or has another valley there, and these carriers' values are rough. None of these numbers for the holes counts as a value, since they rest on that soft vibration.", "The lowest vibration at Γ, at 17 cm⁻¹, is too near zero to tell whether the crystal would distort."]}, "run_times": {"this_property": ["r²SCAN DFPT Γ-point phonons, permittivity and Born charges with their ground state (9 atoms, 72 k-points, further k-points of its own for the field's response): 23 s on 16 vCPUs (AMD EPYC).", "r²SCAN single point with band energies, 2 runs (9 atoms, 72 k-points, bands at 77 k-points): 21 to 22 s each on 4 vCPUs (AMD EPYC).", "Together these used 9.0 vCPU-minutes."]}}